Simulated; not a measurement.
{"formula": "LaFeGa4", "space_group": "Pmma", "property": "plasma frequency and Fermi velocity", "method": {"name": "r²SCAN", "program": "The DFT code and BoltzTraP2 26.3.1", "known_error": "In our tests on 28 metals, its plasma frequencies missed the measured ones by 13% in the median and were mostly too high, most of all in the magnets Fe and FeSn, at 1.7 and 2.6 times the measured."}, "notes": ["BoltzTraP2 interpolated the bands from 1458 irreducible k-points. The sums over the Fermi surface are at 300 K, without spin–orbit coupling. The plasma frequency is Drude's, unscreened. All electrons are taken to have one mean free path λ, which isn't calculated. Correlations that make electrons heavier are left out.", "These are the figures of the magnetic order that is given, and can change much with that order.", "The remaining notes are on the crystal's structure and ground state.", "r²SCAN puts the magnetic metals Cr, Fe and Co too low in energy beside many of their compounds, so one that has been made can seem unstable, most of all where that element is among its competing phases.", "r²SCAN can give a metal moments that are too large, or that the real one lacks, and can choose the wrong order."], "structure": {"cell": {"a": 7.657, "b": 4.104, "c": 7.02}, "sites": [["La", "2e", 0.25, 0, 0.3705], ["Fe", "2e", 0.25, 0, 0.8116], ["Ga", "2a", 0, 0, 0], ["Ga", "2f", 0.25, 0.5, 0.0405], ["Ga", "4j", 0.0728, 0.5, 0.6969]], "relaxed_in": "r²SCAN", "starting_structure": "a calculated one from the Alexandria database"}, "values": {"plasma_frequency_eV": 1.99, "rms_fermi_velocity_1e5_m_per_s": 2.72, "resistivity_times_mean_free_path_1e-16_ohm_m2": 38.1, "lowest_plasma_frequency_eV": 1.64, "highest_plasma_frequency_eV": 2.27, "resistivity_times_mean_free_path_along_best_axis_1e-16_ohm_m2": 27.6, "resistivity_times_mean_free_path_along_worst_axis_1e-16_ohm_m2": 61.3}, "ground_state": {"method": "r²SCAN", "program": "dft", "energy_above_hull_meV_per_atom": 107, "magnetic_order": "antiferromagnetic"}, "notes_on_the_results": {"notes": ["The plasma frequency is 2.27 eV along a, 2.00 along b and 1.64 along c, with a root mean square of 1.99. On their own k-mesh, these sums have 0.38 states per eV and atom at the Fermi level.", "The resistivity times λ is 27.6 × 10⁻¹⁶ Ω m² along a, 38.2 along b and 61.3 along c, with a harmonic mean of 38.1."]}, "run_times": {"this_property": ["r²SCAN single point with band energies, 11 runs (24 atoms, 200 k-points, spin-polarised): from 51 s (bands at 42 k-points) to 3.1 min (bands at 486 k-points) on 16 vCPUs (AMD EPYC), summing to 25 min.", "BoltzTraP2, band interpolation and Boltzmann transport, 5 runs (24 atoms, 16 bands): from 4 s (42 irreducible k-points) to 15 s (1,458 irreducible k-points) on 4 vCPUs (AMD EPYC), summing to 33 s.", "Together these used 6.7 vCPU-hours."]}}